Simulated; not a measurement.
{"material": "amorphous B₆₁C₂₁N₁₈ at 2.033 g/cm³", "family": "covalent amorphous films", "design": {"base": "B", "second": "C", "second_percent": 21, "third": "N", "third_percent": 18, "fourth": null, "fourth_percent": 0, "packing": 67}, "nominal_atomic_percent": {"B": 61.0, "C": 21.0, "N": 18.0}, "method": "One cell of this glass, which learned potentials quenched from the melt and DFT then relaxed. One cell's values scatter about the glass's. Springs hindered gas molecules from forming while it was hot, and where there is Si they also hinder any O from bonding to C or H. The density is an input. So fast a quench leaves far more dangling bonds than a real film has, and the composition may really crystallise or unmix. VASP then calculated the cells in r²SCAN+rVV10 at one k-point, without spin. A cell counts as relaxed if no force is over 0.15 eV/Å. A learned potential proposes how the ions follow a strain or a field, and directions in which it slides are pinned. That can leave one cell's modulus a fifth too high. The moduli are Voigt's averages, an upper bound. Neighbours are counted within 0.4 Å of the sum of their covalent radii but not across four-membered rings, and their means are over the atoms other than hydrogen. The mean bond length averages each kind of bond's median, and leaves out bonds to hydrogen. The formation energy is from the elements' crystals and molecules, whose runs had their own cutoff and k-meshes, with no correction. The electrons' responses are plain r²SCAN's. The spectrum is of independent electrons on a finer mesh, with the empty bands raised by HSE06's shift. The index is at 633 nm, from ε∞ in a finite field, with that spectrum's dispersion. A defect's absorption can pull a cell's index below √ε∞.", "check_against_measurements": {"summary": "Against measurements on deposited films, at their measured densities, this method's mean error, and its root-mean-square error in a change, were: Young's modulus 15% high and 31% (9 cases, and 4 with no value); index 31% high and 76% (10 cases, and 7 with no value); dielectric constant κ 4% low and 23% (13 cases, and 1 with no value). Over amorphous materials of all sorts, they were 1% high and 2% for 50 bond lengths, and 1% high and 13% for 53 coordination numbers. The index did no better than predicting no change. No formation energy or thermal conductivity was compared.", "properties": {"Young's modulus": {"bar": "missed, with an error in a change of 31%, against a bar of 22% and 143% for predicting no change", "least_change_taken_as_resolved": "37%"}, "dielectric constant κ": {"bar": "missed, with an error in a change of 23%, against a bar of 15% and 40% for predicting no change", "least_change_taken_as_resolved": "27%"}, "mean bond length": {"bar": "missed, with an error in a change of 2.7% among films, against a bar of 2% and 22% for predicting no change", "least_change_taken_as_resolved": "4%"}, "mean coordination number": {"bar": "missed, with an error in a change of 13% (15% among films), against a bar of 10% and 69% for predicting no change", "least_change_taken_as_resolved": "17%"}}, "failed": {"refractive index": "an error in a change of 76%, against a bar of 3.5% and 18% for predicting no change"}}, "atoms_in_the_cell": {"B": 60, "C": 21, "N": 18}, "density_g_per_cm3": 2.033, "youngs_modulus_gpa": 194.691, "mean_coordination": 3.657, "mean_bond_length_angstrom": 1.604, "formation_energy_ev_per_atom": -0.064, "pressure_gpa": -1.035, "refractive_index": 2.889, "bulk_modulus_gpa": 141.33, "shear_modulus_gpa": 76.625, "electronic_dielectric_constant": 7.89, "hse06_gap_between_levels_at_gamma_ev": 1.237, "failures": ["It gave no ions' response. The learned potential, which proposes the ions' moves, kept sliding into other minima."], "structure_from_the_learned_potential": {"cubic_cell_side_angstrom": 9.802, "positions_angstrom": {"B": [[9.016, 2.366, 8.632], [2.068, 8.875, 0.743], [0.143, 6.481, 2.712], [6.056, 4.569, 3.611], [5.851, 1.02, 2.66], [1.33, 1.23, 4.237], [2.797, 1.869, 7.958], [7.968, 8.803, 6.019], [0.43, 1.34, 6.729], [7.701, 1.293, 6.649], [0.926, 0.334, 8.725], [1.399, 3.235, 9.496], [7.908, 3.488, 0.324], [7.882, 8.174, 0.66], [1.487, 1.535, 1.613], [8.819, 5.58, 3.755], [4.606, 6.383, 5.153], [3.68, 7.156, 7.336], [6.564, 2.382, 0.785], [9.472, 0.785, 0.608], [4.517, 9.362, 4.261], [8.845, 1.398, 4.685], [9.361, 7.33, 5.818], [9.268, 5.42, 8.279], [8.955, 3.853, 3.154], [7.557, 4.845, 2.829], [5.327, 2.072, 8.089], [3.117, 4.829, 4.069], [4.243, 7.81, 1.715], [4.526, 3.83, 4.219], [0.37, 4.976, 5.616], [7.146, 6.491, 5.203], [2.792, 9.518, 2.895], [3.284, 6.925, 9.745], [8.185, 3.968, 8.437], [9.347, 6.463, 9.637], [3.914, 3.032, 0.13], [5.515, 6.223, 8.861], [0.684, 4.719, 3.968], [6.052, 7.299, 6.775], [6.297, 3.931, 9.68], [8.069, 6.356, 2.186], [8.082, 6.812, 8.174], [7.135, 3.067, 3.305], [5.872, 8.231, 2.238], [9.427, 3.069, 1.509], [8.55, 5.068, 6.615], [8.776, 8.127, 9.121], [1.444, 7.95, 8.383], [6.538, 3.418, 6.39], [6.392, 0.128, 4.662], [8.319, 1.85, 0.508], [4.482, 5.216, 1.007], [8.924, 8.218, 7.298], [5.032, 1.224, 6.406], [8.608, 4.633, 1.481], [0.23, 3.838, 8.357], [4.805, 3.459, 2.613], [2.662, 7.365, 3.941], [2.247, 3.872, 2.018]], "C": [[1.656, 7.832, 5.936], [1.982, 0.997, 2.987], [9.471, 5.988, 1.297], [8.438, 2.562, 3.832], [7.214, 7.634, 1.81], [6.319, 1.933, 6.892], [8.642, 6.022, 5.307], [1.101, 7.319, 3.591], [3.748, 3.864, 1.463], [0.765, 7.733, 4.93], [2.223, 7.598, 7.087], [1.153, 3.055, 1.215], [1.143, 0.373, 0.546], [0.154, 8.814, 8.324], [5.917, 5.596, 4.846], [6.049, 2.419, 2.333], [5.756, 9.488, 3.202], [5.755, 4.104, 5.189], [7.806, 0.378, 5.298], [5.384, 2.632, 9.504], [0.306, 4.704, 7.052]], "N": [[4.12, 6.695, 8.614], [0.464, 1.314, 5.27], [7.55, 4.139, 7.102], [1.535, 1.142, 7.661], [4.088, 1.611, 7.418], [6.892, 7.838, 5.691], [4.681, 7.176, 6.333], [3.366, 6.194, 4.417], [2.747, 2.808, 9.061], [5.097, 0.328, 5.311], [5.64, 5.22, 0.105], [2.108, 7.756, 9.629], [8.918, 1.577, 7.35], [3.839, 6.525, 1.228], [3.295, 8.678, 4.037], [3.179, 8.89, 1.653], [6.559, 6.762, 8.011], [1.942, 4.429, 3.308]]}}, "structure_relaxed_by_dft": {"cubic_cell_side_angstrom": 9.802, "positions_angstrom": {"B": [[8.936, 2.345, 8.605], [2.079, 8.916, 0.76], [0.123, 6.495, 2.633], [6.091, 4.621, 3.621], [5.803, 1.075, 2.719], [1.368, 1.235, 4.241], [2.814, 1.834, 8.001], [8.09, 8.656, 5.629], [0.463, 1.294, 6.75], [7.725, 1.236, 6.654], [0.94, 0.299, 8.785], [1.439, 3.227, 9.491], [7.871, 3.539, 0.352], [7.802, 8.285, 0.7], [1.52, 1.579, 1.612], [8.877, 5.585, 3.756], [4.601, 6.371, 5.159], [3.621, 7.202, 7.25], [6.555, 2.415, 0.82], [9.461, 0.814, 0.693], [4.502, 9.371, 4.287], [8.867, 1.379, 4.719], [9.396, 7.497, 5.754], [9.24, 5.439, 8.26], [8.946, 3.828, 3.129], [7.568, 4.855, 2.847], [5.348, 2.077, 8.12], [3.103, 4.799, 4.084], [4.21, 7.808, 1.773], [4.589, 3.945, 4.285], [0.255, 4.902, 5.604], [7.188, 6.395, 5.238], [2.808, 9.545, 2.884], [3.296, 6.989, 9.7], [8.192, 3.978, 8.431], [9.317, 6.458, 9.588], [3.928, 3.017, 0.163], [5.483, 6.27, 8.794], [0.625, 4.492, 3.997], [6.044, 7.379, 6.738], [6.27, 3.924, 9.664], [8.049, 6.363, 2.155], [8.074, 6.805, 8.189], [7.135, 3.054, 3.412], [5.845, 8.229, 2.312], [9.447, 3.131, 1.481], [8.543, 5.073, 6.622], [8.719, 8.164, 9.151], [1.44, 7.891, 8.392], [6.582, 3.346, 6.382], [6.398, 0.163, 4.666], [8.347, 1.905, 0.536], [4.468, 5.253, 0.951], [9.161, 8.027, 7.346], [5.051, 1.171, 6.449], [8.577, 4.668, 1.482], [0.233, 3.817, 8.347], [4.9, 3.651, 2.527], [2.684, 7.37, 3.937], [2.258, 3.876, 2.043]], "C": [[1.308, 7.689, 6.005], [2.011, 1.036, 2.981], [9.444, 6.028, 1.263], [8.412, 2.537, 3.919], [7.184, 7.663, 1.833], [6.345, 1.88, 6.927], [8.719, 6.039, 5.324], [1.145, 7.325, 3.496], [3.758, 3.905, 1.467], [0.8, 7.762, 4.757], [2.109, 7.513, 7.079], [1.178, 3.096, 1.206], [1.109, 0.374, 0.598], [0.127, 8.801, 8.401], [5.909, 5.563, 4.886], [6.016, 2.484, 2.396], [5.735, 9.527, 3.201], [5.812, 4.016, 5.176], [7.817, 0.329, 5.291], [5.376, 2.595, 9.542], [0.311, 4.658, 7.061]], "N": [[4.096, 6.757, 8.545], [0.508, 1.278, 5.292], [7.545, 4.115, 7.082], [1.536, 1.111, 7.725], [4.108, 1.617, 7.44], [6.929, 7.769, 5.634], [4.671, 7.248, 6.282], [3.358, 6.166, 4.431], [2.777, 2.79, 9.089], [5.115, 0.311, 5.335], [5.589, 5.227, 0.007], [2.122, 7.822, 9.629], [8.937, 1.515, 7.355], [3.838, 6.558, 1.177], [3.283, 8.691, 4.046], [3.21, 8.934, 1.646], [6.551, 6.842, 7.991], [1.929, 4.324, 3.385]]}}, "run_times": ["melt and quenches on learned NEPs in LAMMPS, and an anneal on PET-MAD-S 1.6, 6 runs (99 to 101 atoms): 5,552 to 5,737 s each on 4 vCPUs (AMD EPYC).", "r²SCAN+rVV10 relaxation in VASP, 6 runs (99 to 101 atoms): 364 to 812 s each on 16 vCPUs (AMD EPYC, Intel Xeon).", "r²SCAN response to a field in VASP, 2 runs (99 to 101 atoms): 940 to 1,188 s each on 16 vCPUs (AMD EPYC, Intel Xeon).", "r²SCAN response to a field in VASP (again, by damped steps, as the Born charges had missed their sum rule) (99 atoms): 3,797 s on 16 vCPUs (AMD EPYC).", "r²SCAN+rVV10 force constants in VASP, with no result: 470 s on 16 vCPUs (AMD EPYC).", "r²SCAN+rVV10 elastic constants in VASP, 6 runs (99 to 101 atoms): 669 to 1,065 s each on 16 vCPUs (AMD EPYC, Intel Xeon).", "HSE06 levels in VASP, 4 runs (99 to 101 atoms): 57 to 91 s each on 16 vCPUs (AMD EPYC, Intel Xeon).", "r²SCAN optical spectrum in VASP, 4 runs (99 to 101 atoms): 222 to 393 s each on 16 vCPUs (AMD EPYC, Intel Xeon).", "r²SCAN response to a field in VASP, with no result, 2 runs: 2,737 to 2,810 s each on 16 vCPUs (AMD EPYC).", "r²SCAN+rVV10 force constants in VASP (101 atoms): 579 s on 16 vCPUs (AMD EPYC)."]}